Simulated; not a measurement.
{"formula": "TlBiTe2", "space_group": "R-3m", "property": "spin–orbit splittings at the band edges", "method": {"name": "r²SCAN with spin–orbit coupling", "program": "dft", "known_error": "In our tests on 11 semiconductors with no atom heavier than tellurium, r²SCAN's split-off energies were typically 5% under the measured ones (in Carrier and Wei, arXiv:cond-mat/0403409), while its gaps are usually too narrow, and its spin splittings have had only one test against measurement (Sakano et al., arXiv:1205.3005)."}, "notes": ["The bands, and so the gap, were made self-consistent with spin–orbit coupling, with no atom moved.", "The crystal has an inversion, which with time reversal keeps every level twofold, so no band's spins are split.", "The ground state's gap with the coupling is from another run, whose band edges were sought in another way.", "Coordinates of k are in the reciprocal axes of the conventional cell.", "The remaining notes are on the crystal's structure and ground state.", "Without spin–orbit coupling, the gap in r²SCAN+rVV10 of a compound of Pb, Bi or Po can be far wider than the real one, as it is in PbTe and Bi₂Te₃.", "With spin–orbit coupling a gap in r²SCAN+rVV10 is usually too narrow, so it needn't be nearer the real one than the gap without."], "caution": "Some of these results are doubtful; see the notes after them.", "structure": {"cell": {"a": 4.522, "c": 23.504}, "sites": [["Tl", "3a", 0, 0, 0], ["Bi", "3b", 0, 0, 0.5], ["Te", "6c", 0, 0, 0.242]], "relaxed_in": "r²SCAN+rVV10", "starting_structure": "a calculated one from the Materials Project"}, "values": {"r²SCAN_gap_without_the_coupling_eV": 0.58, "r²SCAN_gap_with_the_coupling_eV": 0.05, "valence_top_at": "near k = (0.12, 0, 1.11)", "conduction_bottom_at": "Γ", "valence_spin_splitting_meV": 0, "valence_spin_splitting_coefficient_α_eV_Å": 0, "conduction_spin_splitting_meV": 0, "conduction_spin_splitting_coefficient_α_eV_Å": 0}, "ground_state": {"method": "r²SCAN+rVV10", "program": "dft", "energy_above_hull_meV_per_atom": 0, "magnetic_order": "none"}, "notes_on_the_results": {"notes": ["In so narrow a gap the coupling may have inverted the bands, which this calculation doesn't check.", "Without the coupling, the conduction edge at Γ has three levels within 611 meV. With it, the second pair of levels there lies 1.18 eV higher than the first, and the third 1.65 eV higher. The closest fit to one threefold level has a split-off energy of 1.32 eV. That doesn't count as a value, since levels so far apart may be unrelated, and fit by chance.", "Without the coupling, the valence edge isn't a threefold level that lies clear of the other bands, so it gets no split-off energy."]}, "run_times": {"this_property": ["r²SCAN single point, 2 runs (4 atoms): 7 s (64 k-points) and 10 s (256 k-points) on 4 vCPUs (AMD EPYC).", "r²SCAN single point with band energies, 3 runs (4 atoms, 196 k-points): from 5 s (bands at 11 k-points) to 15 s (bands at 98 k-points) on 4 vCPUs (AMD EPYC), summing to 27 s.", "r²SCAN+SOC single point with band energies (4 atoms, 108 k-points, with a search for the band edges over many further k-points): 28 s on 16 vCPUs (AMD EPYC).", "Together these used 10 vCPU-minutes."]}}